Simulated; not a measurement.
{"fragment": "SiH3N(CH3)2", "formula": "SiC2H9N", "face": "δ-Ni₂Si(100)", "about": "Part of a network of reactions for the thermal atomic layer deposition of Ni2Si on itself. The slab was cut from the crystal at rev-vdW-DF2's lattice (a = 5.016, b = 3.715, c = 7.040 Å), and is 6.9 Å thick, with its lowest 44% of atoms held and Ni outermost. In rev-vdW-DF2 it had the lowest surface energy, by only 1 to 3%, of 57 endings of 9 low-index faces that aren't polar, each in its smallest cell, at chemical potentials midway between those of the film's equilibria with its two neighbouring solids. In rev-vdW-DF2's tests of this slab with Cl, CO and an adatom, a finer k-mesh than the energies' moved an energy of adsorption by up to 0.007 eV (0.5%), a wider cell (where the site was the same) by 0.009 eV (0.7%), and more held layers by 0.07 eV (5.0%), where the percentages are of those energies' mean size. The film is taken to be this form of the crystal, though it may grow in another, or be amorphous.", "method": "Plane-wave PAW DFT. rev-vdW-DF2 made the structures and vibrations, from starts that learned potentials proposed, and r²SCAN+rVV10, optB88-vdW and RPBE are single points on those structures. optB88-vdW is close kin to rev-vdW-DF2, so their agreement shows little, and RPBE has no dispersion, so it binds large fragments too weakly. A star marks what is adsorbed. Each fragment is alone in its cell on a clean face, where a film that grows is crowded and rough. Energies are electronic, with no zero-point energy unless they say so. The slab is Ni48Si24, with its lowest 32 atoms held, in a cell of 1.05 nm² by 25 Å, with a dipole correction. Its k-mesh is 2×2 shifted for structures and 3×3 for energies, which are extrapolated from a Gaussian smearing of 0.2 eV. Each energy had a search for lower electronic states. rev-vdW-DF2's also tested for a magnet, and the other methods have spin only where it found one. Free molecules and solids were relaxed in rev-vdW-DF2 too, in cells and meshes of their own, and each method has one cutoff for them and the slab. Atoms count as bonded within 1.22 times the sum of their covalent radii plus 0.1 Å, and hollows of different stacking aren't told apart. Wavenumbers are with the slab held still, so by the reduced mass the stretch of a bond to one of its atoms is too low, by up to about half where that atom is much the lighter.", "search": "The learned potential PET-MAD relaxed 112 starts, which were made by bringing the free molecule down onto the face, and as that could put its centre on the slab, 48 more that were docked. It then tried 64 changes to the lowest. Another learned potential relaxed 144 more starts. DFT relaxed 5 of the proposed structures.", "known_errors": ["Against 9 binding energies of H, O and small molecules on Ru, Rh and Ir, derived from measurements, the mean absolute error was 0.33 eV (29% of the mean size) in rev-vdW-DF2, 0.49 (43%) in r²SCAN+rVV10, 0.33 (29%) in optB88-vdW and 0.29 (25%) in RPBE. In rev-vdW-DF2, all of them were too strong. RPBE's error is mostly that of NH₃ and two alkanes, which it binds too weakly or not at all. In rev-vdW-DF2, 7 differences between them of over 0.2 eV (0.61 on average) were 25% off, and 100% had the right sign. So rev-vdW-DF2 missed our pass mark (0.2 eV and 25%, with differences under 50% off and 85% right in sign). Trends between faces are barely tested. No measured case had a halogen, a precursor or a large ligand, or was on Mo or a compound.", "A random 75 early fragments were searched again, about three times as hard and from another seed. In rev-vdW-DF2 that found a state over 0.1 eV lower (3% of a mean formation energy) in 6 of them, by at most 0.8 eV. The larger ones among them had had about 50 to 65 starts on PET-MAD, where later ones have 112."], "first_starts_that_became_something_else_on_PET-MAD": {"SiH2N(CH3)2* + H*": 17}, "adsorption_energy_eV": {"reaction": "SiH3N(CH3)2(g) → SiH3N(CH3)2*", "rev-vdW-DF2": -2.26, "r²SCAN+rVV10": -2.56, "optB88-vdW": -2.16, "RPBE": -1.14, "range": "1.42 eV, 70% of their mean size (0.40 eV without RPBE)", "signs": "agree"}, "formation_energy_eV": {"reaction": "2 CH4(g) + NH3(g) + SiH4(g) → SiH3N(CH3)2* + 3 H2(g)", "rev-vdW-DF2": -0.64, "r²SCAN+rVV10": -0.7, "optB88-vdW": -0.58, "RPBE": 0.99, "range": "1.69 eV, 232% of their mean size (0.12 eV without RPBE)", "signs": "differ, but only by RPBE's"}, "desorption": {"about": "Whole, by detailed balance with an ideal gas, assuming that every collision sticks with no barrier, on 15 sites a nm². It may react sooner. The adsorbate's atoms vibrate harmonically on a rigid slab, with imaginary modes and those under 50 cm⁻¹ raised to that, which understates the entropy of what is loosely bound.", "°C": [200, 300, 400], "rev-vdW-DF2_zero_point_change_on_adsorbing_eV": 0.01, "free_energy_of_adsorption_at_10_Pa_eV": {"rev-vdW-DF2": [-0.81, -0.51, -0.22], "r²SCAN+rVV10": [-1.11, -0.81, -0.52], "optB88-vdW": [-0.71, -0.41, -0.12], "RPBE": [0.3, 0.6, 0.9]}, "log10_rate_constant_per_s": {"rev-vdW-DF2": [-4.7, -0.6, 2.3], "r²SCAN+rVV10": [-7.9, -3.2, 0.0], "optB88-vdW": [-3.6, 0.3, 3.0], "RPBE": [7.2, 9.2, 10.6], "range": [15.1, 12.4, 10.6], "range_without_RPBE": [4.3, 3.5, 3.0]}}, "in_rev-vdW-DF2": {"bonded": "N to 1 Ni; Si to 2 Ni and 1 Si; H to 1 Ni (×2)", "bonds_to_the_slab_Å": {"N5–Ni(s)": [2.08], "Si10–Ni(s)": [2.21, 2.34], "Si10–Si(s)": [2.91], "H11–Ni(s)": [1.55], "H12–Ni(s)": [1.59]}, "own_bonds_Å": {"C1–N5": 1.49, "N5–C6": 1.49, "N5–Si10": 1.86, "Si10–H11": 1.76, "Si10–H12": 1.73, "Si10–H13": 1.5}, "bader_charge_e": 0.03, "bader_charges_e": {"C1": 0.28, "N5": -1.29, "C6": 0.28, "Si10": 2.13}, "work_function_eV": {"clean": 4.95, "with_it": 4.25}, "d_band_centre_of_the_bonded_atoms_when_clean_eV": -1.43, "largest_move_of_a_slab_atom_Å": 0.61, "wavenumbers_cm-1": "70 121 162 184 202 248 278 312 324 368 425 462 468 581 646 787 879 945 998 1025 1077 1096 1140 1198 1382 1406 1417 1432 1439 1448 1533 1717 2101 2887 2895 2963 2981 2997 3031", "poses_and_their_eV_above_it_on_the_structures_mesh": [["N to 1 Ni; Si to 2 Ni and 1 Si; H to 1 Ni (×2)", 0.0], ["H to 1 Ni (×3); Si to 2 Ni", 0.15], ["N to 1 Ni; Si to 2 Ni and 1 Si; H to 1 Ni (×2)", 0.17], ["N to 1 Ni; Si to 1 Ni; H to 1 Ni", 0.2]], "structure_Å": "C1 0.00 0.00 2.50; H2 0.49 -0.10 3.49; H3 0.64 0.60 1.84; H4 -0.95 0.53 2.62; N5 -0.24 -1.34 1.90; C6 -1.11 -2.12 2.82; H7 -2.07 -1.59 2.95; H8 -0.64 -2.23 3.82; H9 -1.31 -3.11 2.40; Si10 1.36 -2.24 1.67; H11 0.71 -3.86 1.52; H12 2.58 -1.07 1.31; H13 1.83 -2.43 3.08; Ni(s) -1.26 -1.18 0.09; Si(s) 0.76 -1.49 -1.08; Ni(s) 2.82 -1.76 -0.10; Ni(s) 1.17 -3.74 0.05"}, "doubts": ["Some of these results are doubtful; see the notes after them."], "notes_on_the_results": {"doubts": ["In DFT 1 of its 5 starts didn't stay whole, and the lowest of those became SiH2N(CH3)2* + H*, so this minimum may be a high and short-lived one, whose energy is no guide to how strongly the face binds it."]}, "run_times": ["a search for a fragment's poses with the learned potential PET-MAD (85 atoms): 817 s on 16 vCPUs (AMD EPYC).", "relaxations with a learned potential, and not DFT (85 atoms): 26 s on one shared H100.", "rev-vdW-DF2 relaxation of a slab, 6 runs (72 to 85 atoms): 23 to 583 s each on 16 vCPUs (AMD EPYC, Intel Xeon).", "rev-vdW-DF2 single point on a slab, with a search for lower electronic states, 3 runs (72 to 85 atoms): 17 to 766 s each on 16 vCPUs (AMD EPYC, Intel Xeon).", "r²SCAN+rVV10 single point on a slab, with a search for lower electronic states, 2 runs (72 to 85 atoms): 100 to 238 s each on 16 vCPUs (AMD EPYC).", "optB88-vdW single point on a slab, with a search for lower electronic states, 2 runs (72 to 85 atoms): 37 to 71 s each on 16 vCPUs (AMD EPYC, Intel Xeon).", "RPBE single point on a slab, with a search for lower electronic states, 2 runs (72 to 85 atoms): 30 to 89 s each on 16 vCPUs (AMD EPYC, Intel Xeon).", "rev-vdW-DF2 force constants of an adsorbate by finite differences in the DFT code, 3 runs (85 atoms): 299 to 1,397 s each on 16 vCPUs (AMD EPYC, Intel Xeon)."]}